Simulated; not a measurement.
{"formula": "Sr3Al2Si4", "space_group": "C2/m", "property": "electric field gradients and quadrupole couplings", "method": {"name": "r²SCAN", "program": "dft", "known_error": "In our tests on 74 crystals, 83 quadrupole couplings of various elements lay typically 10% from the measured ones, and within 25% four times in five, though small ones can be far off."}, "notes": ["The gradients are for atoms at rest. Vzz is the tensor's principal value of largest size. A coupling is the size of eQVzz/h, for the isotope's tabulated quadrupole moment Q (Stone, IAEA, INDC(NDS)-0833, 2021). A site's number counts its element's sites in the structure's order."], "caution": "Some of these results are doubtful; see the notes after them.", "values": {"sites": {"Sr1": {"Vzz_1e21_V_per_m2": -1.33, "asymmetry": 0.22, "isotope": "87Sr", "quadrupole_coupling_size_MHz": 9.8, "highest_NQR_line_MHz": 1.63}, "Sr2": {"Vzz_1e21_V_per_m2": -1.56, "asymmetry": 0.23, "isotope": "87Sr", "quadrupole_coupling_size_MHz": 11.5, "highest_NQR_line_MHz": 1.91}, "Al": {"Vzz_1e21_V_per_m2": 0.56, "asymmetry": 0.17, "Vzz_axis": "at 89° to its shortest bond (to Si)", "isotope": "27Al", "quadrupole_coupling_size_MHz": 1.98, "highest_NQR_line_MHz": 0.591}, "Si1": {"Vzz_1e21_V_per_m2": 1.73, "asymmetry": 0.12}, "Si2": {"Vzz_1e21_V_per_m2": 2.79, "asymmetry": 0.37}}}, "structure": {"cell": {"a": 11.898, "b": 4.24, "c": 8.622, "beta": 94.03}, "sites": [["Sr", "2a", 0, 0, 0], ["Sr", "4i", 0.3339, 0, 0.3295], ["Al", "4i", 0.3898, 0, 0.7237], ["Si", "4i", 0.0587, 0, 0.3935], ["Si", "4i", 0.281, 0, 0.9535]], "relaxed_in": "r²SCAN", "starting_structure": "a calculated one from the Alexandria database"}, "ground_state": {"method": "r²SCAN", "program": "dft", "energy_above_hull_meV_per_atom": 22, "magnetic_order": "none"}, "notes_on_the_results": {"notes": ["By Löwdin's projections, Al's p orbital along the axis of Vzz holds 0.85 electrons, and the two across it 0.70 each on average. These counts move charge from anions to cations, so they compare only between sites with like neighbours, and to about 0.03 electron. In our tests an imbalance of under 0.2 electron followed the gradient poorly.", "At Sr1, Sr2, Si1 and Si2, a coarser mesh of k-points may change the gradient by up to a quarter, or by 0.04 × 10²¹ V/m² where it is small.", "The remaining notes are on the crystal's structure and ground state.", "Another structure of this formula, one built by analogy with a form of Sr₃Al₂Ge₄, in space group C2/m too but with its atoms arranged differently, lies 11 meV per atom below the crystal."]}, "run_times": {"this_property": ["r²SCAN single point with electric field gradients, 2 runs (9 atoms): 9 s (810 k-points) and 20 s (1,920 k-points) on 16 vCPUs (AMD EPYC).", "r²SCAN single point (9 atoms, 432 k-points): 9 s on 16 vCPUs (AMD EPYC).", "Together these used 10 vCPU-minutes."]}}